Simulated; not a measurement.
{"formula": "YInO3", "space_group": "P6_3cm", "property": "the electronic and static permittivities, Born charges and optical vibrations at Γ", "method": {"name": "the dielectric response, starting from the crystal as relaxed in r²SCANh", "program": "our DFT code", "run_in": "r²SCANh", "as_run": ["Our DFT code calculated the response to a field and the vibrations at Γ by perturbation theory in r²SCANh, for the relaxed crystal. The force constants come from a coarser k-mesh than usual, and are corrected by the change that r²SCAN shows between the two."], "by_quantity": ["birefringence: r²SCANh, of the electrons alone, at long wavelengths; in size", "refractive index: r²SCANh, of the electrons alone, at long wavelengths"], "in_general": "Perturbation theory gives the electronic permittivity and, except in most magnets, the Born charges. Where it can't take the ground state's functional, another stands in. Harmonic vibrations give the ions' part. Against measurements, r²SCAN's electronic permittivity was typically 5% off (HSE06's 2%), at worst 31% high or 66% low, and the top frequency 3%. Across 120 crystals, r²SCAN's static permittivity was typically 4% off below 20, and 21% above. Our DFT code gives the electrons' response and force constants. A repeat uses VASP. Our own scripts take slopes where runs give only forces or Berry phases, impose symmetry and sum rules, find the modes, and apply Gonze and Lee's formulas."}, "notes": ["Our DFT code calculated the response to a field and the vibrations at Γ by perturbation theory in r²SCANh, for the relaxed crystal. The force constants come from a coarser k-mesh than usual, and are corrected by the change that r²SCAN shows between the two."], "values": {"electronic_permittivity": 3.84, "static_permittivity": 12.3, "refractive_index": 1.96, "birefringence": 0.026, "lowest_optical_vibration_at_Γ_in_cm⁻¹": 77, "highest_vibration_at_Γ_without_the_longitudinal_shift_in_cm⁻¹": 652, "highest_vibration_at_Γ_with_the_longitudinal_shift_in_cm⁻¹": 664}, "structure": {"cell": {"a": 6.271, "c": 12.25}, "sites": [["Y", "2a", 0, 0, 0], ["Y", "4b", "1/3", "2/3", 0.0356], ["In", "6c", 0.3334, 0, 0.2702], ["O", "2a", 0, 0, 0.3018], ["O", "4b", "1/3", "2/3", 0.2429], ["O", "6c", 0.306, 0, 0.0994], ["O", "6c", 0.362, 0, 0.4394]], "relaxed_in": "r²SCANh", "starting_structure": "a measured one from the Crystallography Open Database"}, "notes_on_the_results": {"notes": ["Electronic permittivity ε∞, with the ions held: 3.81 in the plane of a and b and 3.91 along c, with a mean of 3.84. Well below the gap and above the vibrations, the mean gives a refractive index of 1.960, and the birefringence is 0.026, with the higher index for a field along c.", "Born charges in e, as means over directions, with their range over an element's sites: Y +3.72 to +3.73, In +3.10, O −2.35 to −2.16.", "Static permittivity, with the ions free and the cell held: 12.2 in the plane of a and b and 12.3 along c, with a mean of 12.3. Of the 8.41 that the ions add to the mean, 4.76 comes from the vibration at 291 cm⁻¹ (kinetic energy 81% O and 16% Y), 0.82 from that at 216 cm⁻¹ (66% O and 27% Y) and 0.76 from that at 335 cm⁻¹ (57% O and 37% In). The lowest vibration that adds 0.1 or more is at 158 cm⁻¹ (93% Y), and adds 0.24. The polar vibrations' mean frequency, weighted by what each adds and taken over inverse squares, is 283 cm⁻¹.", "Optical vibrations at Γ, without the longitudinal shift, run from 77 to 652 cm⁻¹, and number 87. The lowest one's kinetic energy is 66% In, 23% Y and 12% O, and the highest one's 90% O. With the field that a long polar wave brings, the highest frequency in any direction is 664 cm⁻¹, and that vibration's kinetic energy is 86% O."]}, "run_times": {"this_calculation": ["Our DFT code, r²SCANh DFPT Γ-point phonons with their ground state (30 atoms, 18 k-points): 21 min on 32 vCPUs (AMD EPYC).", "Our DFT code, r²SCAN DFPT Γ-point phonons with their ground state, 2 runs (30 atoms): 32 s (18 k-points) and 1.7 min (75 k-points) on 16 vCPUs (AMD EPYC).", "Our DFT code, r²SCANh single point (30 atoms, 18 k-points): 27 s on 16 vCPUs (AMD EPYC).", "Our DFT code, r²SCANh DFPT permittivity and Born charges with their ground state (30 atoms, 18 k-points): 4.7 min on 32 vCPUs (AMD EPYC).", "Together these used 15 vCPU-hours."]}}